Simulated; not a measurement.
{"material": "amorphous Al₀.₅Sc₀.₅O₀.₉₁N₀.₃₉ on 4H-SiC", "family": "amorphous insulators on GaN and silicon carbide", "design": {"channel": "4H-SiC", "host": "Al", "guest": "Sc", "share": 0.5, "nitrogen": 0.3}, "what": "one periodic stack of amorphous Al₀.₅Sc₀.₅O₀.₉₁N₀.₃₉ and 4H-SiC(0001), with two interfaces", "formula": "Al24Sc24C120H24N22O51Si120", "method": "Quenched from the melt with the learned potential PET-MAD, and partly relaxed in r²SCAN with the channel's inner planes held. The barriers use this stack's line-up, HSE06 edges for the channel, and dielectric-dependent PBE0 edges for the vibrating glass. The channel is two mirrored halves, whose backs are capped with hydrogen and face each other across a gap.", "check_against_measurements": {"summary": "Barriers for holes were compared with 18 photoemission values from three groups, mostly of simple oxides on GaN. A change of insulator within one group's values was 0.63 eV off, against 1.03 eV for predicting no change, but among the metal oxides alone it was hardly better than predicting no change. Barriers for electrons failed the same check (1.6 eV off, no better than no change), and oxynitrides, the interface's own dipole and the other properties are unchecked.", "properties": {"barrier for holes": {"bar": "missed, with an error in a change of 0.63 eV, where 0.5 was allowed and predicting no change gives 1.03", "least_change_taken_as_resolved": "0.65 eV"}}, "failed": {"barrier for electrons": "an error in a change of 1.63 eV, against a bar of 0.50 and 1.60 for predicting no change"}}, "known_limit": "Against 12 measured cases on GaN and SiC, ten of this method's conduction edges were within about 0.8 eV, as often high as low. MgO's was about 3 eV too low, and that of an oxide of Al and Ti 1.5 eV too high. So a change in the barrier for electrons between insulators was no better than predicting none.", "caveats": ["By our own rule, a cell is partly crystallised if its cations' strongest Bragg peak is over half a perfect crystal's. Glassy ones have 0.15 to 0.4 of it, and some lie between.", "The hybrid's gaps of these glasses can miss those of real films by about 2 eV either way. Silica's is 9.9 eV against a measured 8.9 (Afanas'ev and Stesmans, 2000), and MgO's barriers on GaN are 2.3 eV for holes and 0.1 for electrons, against a measured 1.2 and 2.8 (Supardan and colleagues, 2019)."], "against_photoemission": "This very pair wasn't compared. In the check's Al₂O₃ on 4H-SiC, the insulator's conduction edge over the channel's valence edge is 0.82 eV below one group's measured value, and the barrier for holes is 0.71 eV above one group's measured value. In the check's Al₂Hf₂O₇ on 4H-SiC, the insulator's conduction edge over the channel's valence edge is 0.24 eV below one group's measured value, and the barrier for holes is 1.01 eV above one group's measured value. Nitrogen moves the valence edge, and this design may miss by another amount.", "quench_ps": 13.8, "partly_crystallised": false, "strongest_bragg_peak_of_the_cations": 0.311, "barriers_ev": {"electrons": 1.201, "holes": 0.55}, "r2scan_gap_at_one_k_point_ev": 1.155, "largest_force_left_ev_angstrom": 0.1, "structure_from_learned_potential": {"lattice_angstrom": [[9.228, 5.328, 0.0], [-9.228, 5.328, 0.0], [0.0, 0.0, 44.461]], "sites_fractional": [["Si", 0.003, 0.5022, 0.6088], ["Si", 0.1658, 0.8338, 0.6174], ["Si", 0.0008, 0.0147, 0.6169], ["Si", 0.1701, 0.3403, 0.6171], ["Si", 0.3434, 0.6701, 0.6194], ["Si", 0.3311, 0.1673, 0.6165], ["Si", 0.5039, 0.5028, 0.6152], ["Si", 0.6701, 0.8406, 0.6155], ["Si", 0.503, 0.0033, 0.6154], ["Si", 0.6658, 0.3367, 0.6163], ["Si", 0.8349, 0.6735, 0.6206], ["Si", 0.8342, 0.1724, 0.6148], ["C", 0.1711, 0.6691, 0.6035], ["C", 0.3325, 0.9991, 0.6028], ["C", 0.1688, 0.1728, 0.6019], ["C", 0.3375, 0.5037, 0.6024], ["C", 0.5019, 0.8368, 0.602], ["C", 0.501, 0.3342, 0.6021], ["C", 0.6712, 0.6714, 0.603], ["C", 0.8336, 0.0066, 0.601], ["C", 0.6682, 0.173, 0.6018], ["C", 0.8347, 0.5053, 0.6041], ["C", 0.9999, 0.8392, 0.6048], ["C", 0.0013, 0.3354, 0.601], ["Si", 0.1685, 0.6677, 0.5595], ["Si", 0.3326, 0.9995, 0.56], ["Si", 0.1672, 0.1678, 0.5599], ["Si", 0.3344, 0.5007, 0.56], ["Si", 0.5001, 0.8334, 0.5598], ["Si", 0.4996, 0.3328, 0.5596], ["Si", 0.6679, 0.6679, 0.5601], ["Si", 0.8333, 0.001, 0.5592], ["Si", 0.6665, 0.1675, 0.5593], ["Si", 0.8328, 0.5012, 0.5595], ["Si", 0.9995, 0.8347, 0.5609], ["Si", 0.0004, 0.333, 0.5585], ["C", 0.1667, 0.5, 0.5457], ["C", 0.3333, 0.8333, 0.5457], ["C", 0.1667, 1.0, 0.5457], ["C", 0.3333, 0.3333, 0.5457], ["C", 0.5, 0.6667, 0.5457], ["C", 0.5, 0.1667, 0.5457], ["C", 0.6667, 0.5, 0.5457], ["C", 0.8333, 0.8333, 0.5457], ["C", 0.6667, 1.0, 0.5457], ["C", 0.8333, 0.3333, 0.5457], ["C", 0.0, 0.6667, 0.5457], ["C", 0.0, 0.1667, 0.5457], ["Si", 0.1667, 0.5, 0.5031], ["Si", 0.3333, 0.8333, 0.5031], ["Si", 0.1667, 1.0, 0.5031], ["Si", 0.3333, 0.3333, 0.5031], ["Si", 0.5, 0.6667, 0.5031], ["Si", 0.5, 0.1667, 0.5031], ["Si", 0.6667, 0.5, 0.5031], ["Si", 0.8333, 0.8333, 0.5031], ["Si", 0.6667, 1.0, 0.5031], ["Si", 0.8333, 0.3333, 0.5031], ["Si", 0.0, 0.6667, 0.5031], ["Si", 0.0, 0.1667, 0.5031], ["C", 0.1667, 0.6667, 0.4889], ["C", 0.3333, 0.0, 0.4889], ["C", 0.1667, 0.1667, 0.4889], ["C", 0.3333, 0.5, 0.4889], ["C", 0.5, 0.8333, 0.4889], ["C", 0.5, 0.3333, 0.4889], ["C", 0.6667, 0.6667, 0.4889], ["C", 0.8333, 0.0, 0.4889], ["C", 0.6667, 0.1667, 0.4889], ["C", 0.8333, 0.5, 0.4889], ["C", 0.0, 0.8333, 0.4889], ["C", 0.0, 0.3333, 0.4889], ["Si", 0.1667, 0.6667, 0.4465], ["Si", 0.3333, 0.0, 0.4465], ["Si", 0.1667, 0.1667, 0.4465], ["Si", 0.3333, 0.5, 0.4465], ["Si", 0.5, 0.8333, 0.4465], ["Si", 0.5, 0.3333, 0.4465], ["Si", 0.6667, 0.6667, 0.4465], ["Si", 0.8333, 0.0, 0.4465], ["Si", 0.6667, 0.1667, 0.4465], ["Si", 0.8333, 0.5, 0.4465], ["Si", 0.0, 0.8333, 0.4465], ["Si", 0.0, 0.3333, 0.4465], ["C", 1.0, 0.5, 0.4324], ["C", 0.1667, 0.8333, 0.4324], ["C", 0.0, 0.0, 0.4324], ["C", 0.1667, 0.3333, 0.4324], ["C", 0.3333, 0.6667, 0.4324], ["C", 0.3333, 0.1667, 0.4324], ["C", 0.5, 0.5, 0.4324], ["C", 0.6667, 0.8333, 0.4324], ["C", 0.5, 1.0, 0.4324], ["C", 0.6667, 0.3333, 0.4324], ["C", 0.8333, 0.6667, 0.4324], ["C", 0.8333, 0.1667, 0.4324], ["Si", 1.0, 0.5, 0.3898], ["Si", 0.1667, 0.8333, 0.3898], ["Si", 0.0, 0.0, 0.3898], ["Si", 0.1667, 0.3333, 0.3898], ["Si", 0.3333, 0.6667, 0.3898], ["Si", 0.3333, 0.1667, 0.3898], ["Si", 0.5, 0.5, 0.3898], ["Si", 0.6667, 0.8333, 0.3898], ["Si", 0.5, 1.0, 0.3898], ["Si", 0.6667, 0.3333, 0.3898], ["Si", 0.8333, 0.6667, 0.3898], ["Si", 0.8333, 0.1667, 0.3898], ["C", 0.1667, 0.6667, 0.3757], ["C", 0.3333, 0.0, 0.3757], ["C", 0.1667, 0.1667, 0.3757], ["C", 0.3333, 0.5, 0.3757], ["C", 0.5, 0.8333, 0.3757], ["C", 0.5, 0.3333, 0.3757], ["C", 0.6667, 0.6667, 0.3757], ["C", 0.8333, 0.0, 0.3757], ["C", 0.6667, 0.1667, 0.3757], ["C", 0.8333, 0.5, 0.3757], ["C", 0.0, 0.8333, 0.3757], ["C", 0.0, 0.3333, 0.3757], ["H", 0.1667, 0.6667, 0.3516], ["H", 0.3333, 0.0, 0.3516], ["H", 0.1667, 0.1667, 0.3516], ["H", 0.3333, 0.5, 0.3516], ["H", 0.5, 0.8333, 0.3516], ["H", 0.5, 0.3333, 0.3516], ["H", 0.6667, 0.6667, 0.3516], ["H", 0.8333, 0.0, 0.3516], ["H", 0.6667, 0.1667, 0.3516], ["H", 0.8333, 0.5, 0.3516], ["H", 0.0, 0.8333, 0.3516], ["H", 0.0, 0.3333, 0.3516], ["Si", 0.9987, 0.5004, 0.9981], ["Si", 0.1691, 0.835, 0.9991], ["Si", 0.0074, 0.0052, 0.9995], ["Si", 0.1709, 0.3401, 0.9979], ["Si", 0.3343, 0.6659, 0.0023], ["Si", 0.3344, 0.1679, 0.0021], ["Si", 0.5012, 0.5035, 0.9989], ["Si", 0.6684, 0.8366, 0.0], ["Si", 0.5012, 0.0024, 0.002], ["Si", 0.6625, 0.3349, 0.9996], ["Si", 0.8346, 0.6736, 0.9972], ["Si", 0.8327, 0.1686, 0.9997], ["C", 0.1655, 0.6665, 0.0134], ["C", 0.3333, 0.9998, 0.0153], ["C", 0.1688, 0.1724, 0.0136], ["C", 0.3345, 0.5011, 0.0147], ["C", 0.5014, 0.8347, 0.0148], ["C", 0.5, 0.3363, 0.0145], ["C", 0.6688, 0.6703, 0.0135], ["C", 0.8375, 0.0036, 0.0133], ["C", 0.6684, 0.1707, 0.0143], ["C", 0.8327, 0.5029, 0.0121], ["C", 0.0029, 0.8362, 0.0133], ["C", 0.0007, 0.3351, 0.0124], ["Si", 0.1657, 0.6665, 0.0565], ["Si", 0.3329, 0.9995, 0.0572], ["Si", 0.1668, 0.168, 0.0565], ["Si", 0.3335, 0.4997, 0.0568], ["Si", 0.5004, 0.8333, 0.0571], ["Si", 0.5003, 0.3342, 0.0568], ["Si", 0.6673, 0.6673, 0.0561], ["Si", 0.8343, 0.0006, 0.0564], ["Si", 0.6672, 0.1678, 0.0568], ["Si", 0.8332, 0.5007, 0.0557], ["Si", 0.0004, 0.8336, 0.0561], ["Si", 0.0002, 0.3338, 0.0559], ["C", 0.1667, 0.5, 0.0707], ["C", 0.3333, 0.8333, 0.0707], ["C", 0.1667, 1.0, 0.0707], ["C", 0.3333, 0.3333, 0.0707], ["C", 0.5, 0.6667, 0.0707], ["C", 0.5, 0.1667, 0.0707], ["C", 0.6667, 0.5, 0.0707], ["C", 0.8333, 0.8333, 0.0707], ["C", 0.6667, 1.0, 0.0707], ["C", 0.8333, 0.3333, 0.0707], ["C", 0.0, 0.6667, 0.0707], ["C", 0.0, 0.1667, 0.0707], ["Si", 0.1667, 0.5, 0.1133], ["Si", 0.3333, 0.8333, 0.1133], ["Si", 0.1667, 1.0, 0.1133], ["Si", 0.3333, 0.3333, 0.1133], ["Si", 0.5, 0.6667, 0.1133], ["Si", 0.5, 0.1667, 0.1133], ["Si", 0.6667, 0.5, 0.1133], ["Si", 0.8333, 0.8333, 0.1133], ["Si", 0.6667, 1.0, 0.1133], ["Si", 0.8333, 0.3333, 0.1133], ["Si", 0.0, 0.6667, 0.1133], ["Si", 0.0, 0.1667, 0.1133], ["C", 0.1667, 0.6667, 0.1274], ["C", 0.3333, 0.0, 0.1274], ["C", 0.1667, 0.1667, 0.1274], ["C", 0.3333, 0.5, 0.1274], ["C", 0.5, 0.8333, 0.1274], ["C", 0.5, 0.3333, 0.1274], ["C", 0.6667, 0.6667, 0.1274], ["C", 0.8333, 0.0, 0.1274], ["C", 0.6667, 0.1667, 0.1274], ["C", 0.8333, 0.5, 0.1274], ["C", 0.0, 0.8333, 0.1274], ["C", 0.0, 0.3333, 0.1274], ["Si", 0.1667, 0.6667, 0.1699], ["Si", 0.3333, 0.0, 0.1699], ["Si", 0.1667, 0.1667, 0.1699], ["Si", 0.3333, 0.5, 0.1699], ["Si", 0.5, 0.8333, 0.1699], ["Si", 0.5, 0.3333, 0.1699], ["Si", 0.6667, 0.6667, 0.1699], ["Si", 0.8333, 0.0, 0.1699], ["Si", 0.6667, 0.1667, 0.1699], ["Si", 0.8333, 0.5, 0.1699], ["Si", 0.0, 0.8333, 0.1699], ["Si", 0.0, 0.3333, 0.1699], ["C", 1.0, 0.5, 0.1839], ["C", 0.1667, 0.8333, 0.1839], ["C", 0.0, 0.0, 0.1839], ["C", 0.1667, 0.3333, 0.1839], ["C", 0.3333, 0.6667, 0.1839], ["C", 0.3333, 0.1667, 0.1839], ["C", 0.5, 0.5, 0.1839], ["C", 0.6667, 0.8333, 0.1839], ["C", 0.5, 1.0, 0.1839], ["C", 0.6667, 0.3333, 0.1839], ["C", 0.8333, 0.6667, 0.1839], ["C", 0.8333, 0.1667, 0.1839], ["Si", 1.0, 0.5, 0.2265], ["Si", 0.1667, 0.8333, 0.2265], ["Si", 0.0, 0.0, 0.2265], ["Si", 0.1667, 0.3333, 0.2265], ["Si", 0.3333, 0.6667, 0.2265], ["Si", 0.3333, 0.1667, 0.2265], ["Si", 0.5, 0.5, 0.2265], ["Si", 0.6667, 0.8333, 0.2265], ["Si", 0.5, 1.0, 0.2265], ["Si", 0.6667, 0.3333, 0.2265], ["Si", 0.8333, 0.6667, 0.2265], ["Si", 0.8333, 0.1667, 0.2265], ["C", 0.1667, 0.6667, 0.2407], ["C", 0.3333, 0.0, 0.2407], ["C", 0.1667, 0.1667, 0.2407], ["C", 0.3333, 0.5, 0.2407], ["C", 0.5, 0.8333, 0.2407], ["C", 0.5, 0.3333, 0.2407], ["C", 0.6667, 0.6667, 0.2407], ["C", 0.8333, 0.0, 0.2407], ["C", 0.6667, 0.1667, 0.2407], ["C", 0.8333, 0.5, 0.2407], ["C", 0.0, 0.8333, 0.2407], ["C", 0.0, 0.3333, 0.2407], ["H", 0.1667, 0.6667, 0.2648], ["H", 0.3333, 0.0, 0.2648], ["H", 0.1667, 0.1667, 0.2648], ["H", 0.3333, 0.5, 0.2648], ["H", 0.5, 0.8333, 0.2648], ["H", 0.5, 0.3333, 0.2648], ["H", 0.6667, 0.6667, 0.2648], ["H", 0.8333, 0.0, 0.2648], ["H", 0.6667, 0.1667, 0.2648], ["H", 0.8333, 0.5, 0.2648], ["H", 0.0, 0.8333, 0.2648], ["H", 0.0, 0.3333, 0.2648], ["O", 0.6718, 0.9225, 0.8025], ["N", 0.364, 0.6747, 0.6568], ["Sc", 0.1789, 0.5029, 0.8064], ["O", 0.7807, 0.456, 0.8542], ["N", 0.8282, 0.6633, 0.6604], ["Sc", 0.7436, 0.8794, 0.762], ["Al", 0.5262, 0.8164, 0.8288], ["O", 0.726, 0.7134, 0.9032], ["N", 0.5696, 0.4672, 0.7134], ["O", 0.8773, 0.5907, 0.766], ["Sc", 0.849, 0.8712, 0.933], ["N", 0.048, 0.6396, 0.7093], ["O", 0.5523, 0.4422, 0.8907], ["O", 0.7413, 0.9689, 0.9115], ["Al", 0.8381, 0.1757, 0.725], ["Sc", 0.7728, 0.1037, 0.859], ["Al", 0.9665, 0.1363, 0.7922], ["Al", 0.5437, 0.627, 0.7269], ["O", 0.8156, 0.1617, 0.9619], ["O", 0.3251, 0.1576, 0.6525], ["N", 0.1555, 0.3504, 0.6543], ["O", 0.6763, 0.8611, 0.9631], ["N", 0.9635, 0.9736, 0.7726], ["O", 0.333, 0.1488, 0.9652], ["O", 0.4217, 0.1505, 0.7127], ["N", 0.5537, 0.6656, 0.8491], ["Al", 0.3454, 0.8266, 0.9491], ["N", 0.4841, 0.2174, 0.852], ["Sc", 0.6556, 0.532, 0.9334], ["N", 0.3783, 0.693, 0.8022], ["Sc", 0.7191, 0.6231, 0.861], ["N", 0.5656, 0.9269, 0.8622], ["Sc", 0.8407, 0.8788, 0.6836], ["O", 0.6273, 0.2852, 0.7837], ["Al", 0.4881, 0.0369, 0.7243], ["O", 0.9847, 0.0446, 0.6521], ["Sc", 0.0751, 0.0733, 0.7291], ["O", 0.6381, 0.3211, 0.9622], ["O", 0.2509, 0.123, 0.7545], ["Sc", 0.1664, 0.4194, 0.7389], ["O", 0.7236, 0.2098, 0.8291], ["Al", 0.0515, 0.6542, 0.75], ["O", 0.9305, 0.7637, 0.8486], ["Sc", 0.4369, 0.9808, 0.8842], ["Al", 0.3427, 0.5126, 0.945], ["Al", 0.4934, 0.1576, 0.9449], ["N", 0.2464, 0.966, 0.8631], ["Sc", 0.3735, 0.4673, 0.8678], ["N", 0.0509, 0.9159, 0.7], ["O", 0.6697, 0.3391, 0.6551], ["Sc", 0.5087, 0.5767, 0.8042], ["O", 0.4213, 0.8383, 0.9142], ["O", 0.4299, 0.9748, 0.8115], ["Sc", 0.6452, 0.3238, 0.8849], ["Sc", 0.6347, 0.0966, 0.7899], ["O", 0.3458, 0.4014, 0.8215], ["O", 0.0722, 0.6763, 0.8917], ["O", 0.3344, 0.666, 0.9643], ["Al", 0.6732, 0.1801, 0.67], ["O", 0.6837, 0.8571, 0.6519], ["O", 0.8126, 0.4682, 0.9149], ["O", 0.5294, 0.0236, 0.6519], ["Sc", 0.9944, 0.4966, 0.8661], ["Al", 0.6561, 0.3396, 0.8235], ["Sc", 0.6652, 0.475, 0.7634], ["Al", 0.9993, 0.2171, 0.675], ["Sc", 0.9922, 0.6611, 0.9349], ["O", 0.2367, 0.1049, 0.8093], ["N", 0.4959, 0.5068, 0.961], ["N", 0.1494, 0.811, 0.7793], ["O", 0.8366, 0.1961, 0.6523], ["O", 0.4337, 0.3828, 0.7668], ["N", 0.9257, 0.2843, 0.8868], ["Sc", 0.5403, 0.8501, 0.6835], ["Al", 0.1406, 0.9778, 0.7796], ["O", 0.1567, 0.8165, 0.6545], ["N", 0.1815, 0.8367, 0.9591], ["O", 0.1298, 0.5523, 0.7635], ["N", 0.3551, 0.5845, 0.716], ["O", 0.2126, 0.244, 0.8782], ["Sc", 0.9508, 0.6728, 0.8079], ["Al", 0.3493, 0.0591, 0.8296], ["O", 0.9598, 0.1484, 0.8339], ["O", 0.0295, 0.0106, 0.9621], ["O", 0.8219, 0.1293, 0.7641], ["N", 0.6667, 0.1179, 0.7073], ["Al", 0.3114, 0.1532, 0.8782], ["N", 0.837, 0.6872, 0.9586], ["Sc", 0.341, 0.4548, 0.6792], ["O", 0.5176, 0.4935, 0.6521], ["Al", 0.662, 0.0072, 0.943], ["O", 0.3515, 0.1044, 0.9149], ["O", 0.6777, 0.5246, 0.8118], ["O", 0.3708, 0.8874, 0.7007], ["Al", 0.2815, 0.2738, 0.7906], ["O", 0.6229, 0.158, 0.9149], ["Al", 0.0714, 0.8314, 0.8763], ["Sc", 0.2661, 0.007, 0.6837], ["Sc", 0.5615, 0.7754, 0.8931], ["O", 0.6241, 0.6592, 0.7644], ["O", 0.994, 0.329, 0.7092], ["Al", 0.1804, 0.0028, 0.9421], ["O", 0.0439, 0.8996, 0.9121], ["N", 0.6709, 0.8142, 0.7141], ["O", 0.1845, 0.3647, 0.9613], ["O", 0.2398, 0.2824, 0.7119], ["Al", 0.6563, 0.4941, 0.676], ["Al", 0.0688, 0.2685, 0.8643], ["Al", 0.0036, 0.7372, 0.6833], ["O", 0.3803, 0.5657, 0.907], ["Al", 0.393, 0.285, 0.7305], ["O", 0.9935, 0.4966, 0.9604], ["Al", 0.336, 0.8299, 0.7848], ["Sc", 0.8642, 0.3201, 0.9292], ["N", 0.5007, 1.0, 0.9631], ["Sc", 0.2391, 0.6727, 0.6938], ["O", 0.4757, 0.9537, 0.7584], ["O", 0.169, 0.4546, 0.8541], ["O", 0.9137, 0.0788, 0.7046], ["O", 0.0316, 0.5583, 0.8228], ["N", 0.1293, 0.3013, 0.7795]]}, "structure_after_r2scan": {"lattice_angstrom": [[9.228, 5.328, 0.0], [-9.228, 5.328, 0.0], [0.0, 0.0, 44.461]], "sites_fractional": [["Si", 0.002, 0.4998, 0.6093], ["Si", 0.1643, 0.8306, 0.6172], ["Si", 0.0002, 0.0114, 0.617], ["Si", 0.1683, 0.3373, 0.6177], ["Si", 0.343, 0.6671, 0.6197], ["Si", 0.3297, 0.1648, 0.6171], ["Si", 0.5033, 0.5003, 0.6155], ["Si", 0.6693, 0.838, 0.6158], ["Si", 0.5013, 0.0006, 0.6158], ["Si", 0.6646, 0.3329, 0.6165], ["Si", 0.8338, 0.6701, 0.6207], ["Si", 0.8328, 0.1689, 0.6151], ["C", 0.1702, 0.6666, 0.6032], ["C", 0.3318, 0.9973, 0.603], ["C", 0.168, 0.1706, 0.602], ["C", 0.3363, 0.5006, 0.6026], ["C", 0.5015, 0.835, 0.6022], ["C", 0.5001, 0.3317, 0.6023], ["C", 0.67, 0.669, 0.6031], ["C", 0.8331, 0.0039, 0.6011], ["C", 0.667, 0.1697, 0.602], ["C", 0.8334, 0.5022, 0.604], ["C", 0.999, 0.8367, 0.6048], ["C", 0.9998, 0.333, 0.6012], ["Si", 0.1683, 0.667, 0.5596], ["Si", 0.3325, 0.9992, 0.5602], ["Si", 0.1672, 0.1675, 0.5601], ["Si", 0.3342, 0.5001, 0.5603], ["Si", 0.5001, 0.8331, 0.5601], ["Si", 0.4993, 0.3322, 0.5599], ["Si", 0.6678, 0.6677, 0.5604], ["Si", 0.833, 0.0006, 0.5595], ["Si", 0.6663, 0.1669, 0.5595], ["Si", 0.8327, 0.5007, 0.5596], ["Si", 0.9992, 0.8344, 0.561], ["Si", 0.0002, 0.3326, 0.5588], ["C", 0.1667, 0.5, 0.5457], ["C", 0.3333, 0.8333, 0.5457], ["C", 0.1667, 1.0, 0.5457], ["C", 0.3333, 0.3333, 0.5457], ["C", 0.5, 0.6667, 0.5457], ["C", 0.5, 0.1667, 0.5457], ["C", 0.6667, 0.5, 0.5457], ["C", 0.8333, 0.8333, 0.5457], ["C", 0.6667, 1.0, 0.5457], ["C", 0.8333, 0.3333, 0.5457], ["C", 0.0, 0.6667, 0.5457], ["C", 0.0, 0.1667, 0.5457], ["Si", 0.1667, 0.5, 0.5031], ["Si", 0.3333, 0.8333, 0.5031], ["Si", 0.1667, 1.0, 0.5031], ["Si", 0.3333, 0.3333, 0.5031], ["Si", 0.5, 0.6667, 0.5031], ["Si", 0.5, 0.1667, 0.5031], ["Si", 0.6667, 0.5, 0.5031], ["Si", 0.8333, 0.8333, 0.5031], ["Si", 0.6667, 1.0, 0.5031], ["Si", 0.8333, 0.3333, 0.5031], ["Si", 0.0, 0.6667, 0.5031], ["Si", 0.0, 0.1667, 0.5031], ["C", 0.1667, 0.6667, 0.4889], ["C", 0.3333, 0.0, 0.4889], ["C", 0.1667, 0.1667, 0.4889], ["C", 0.3333, 0.5, 0.4889], ["C", 0.5, 0.8333, 0.4889], ["C", 0.5, 0.3333, 0.4889], ["C", 0.6667, 0.6667, 0.4889], ["C", 0.8333, 0.0, 0.4889], ["C", 0.6667, 0.1667, 0.4889], ["C", 0.8333, 0.5, 0.4889], ["C", 0.0, 0.8333, 0.4889], ["C", 0.0, 0.3333, 0.4889], ["Si", 0.1667, 0.6667, 0.4465], ["Si", 0.3333, 0.0, 0.4465], ["Si", 0.1667, 0.1667, 0.4465], ["Si", 0.3333, 0.5, 0.4465], ["Si", 0.5, 0.8333, 0.4465], ["Si", 0.5, 0.3333, 0.4465], ["Si", 0.6667, 0.6667, 0.4465], ["Si", 0.8333, 0.0, 0.4465], ["Si", 0.6667, 0.1667, 0.4465], ["Si", 0.8333, 0.5, 0.4465], ["Si", 0.0, 0.8333, 0.4465], ["Si", 0.0, 0.3333, 0.4465], ["C", 1.0, 0.5, 0.4324], ["C", 0.1667, 0.8333, 0.4324], ["C", 0.0, 0.0, 0.4324], ["C", 0.1667, 0.3333, 0.4324], ["C", 0.3333, 0.6667, 0.4324], ["C", 0.3333, 0.1667, 0.4324], ["C", 0.5, 0.5, 0.4324], ["C", 0.6667, 0.8333, 0.4324], ["C", 0.5, 1.0, 0.4324], ["C", 0.6667, 0.3333, 0.4324], ["C", 0.8333, 0.6667, 0.4324], ["C", 0.8333, 0.1667, 0.4324], ["Si", 1.0, 0.5, 0.3898], ["Si", 0.1667, 0.8333, 0.3898], ["Si", 0.0, 0.0, 0.3898], ["Si", 0.1667, 0.3333, 0.3898], ["Si", 0.3333, 0.6667, 0.3898], ["Si", 0.3333, 0.1667, 0.3898], ["Si", 0.5, 0.5, 0.3898], ["Si", 0.6667, 0.8333, 0.3898], ["Si", 0.5, 1.0, 0.3898], ["Si", 0.6667, 0.3333, 0.3898], ["Si", 0.8333, 0.6667, 0.3898], ["Si", 0.8333, 0.1667, 0.3898], ["C", 0.1667, 0.6667, 0.3757], ["C", 0.3333, 0.0, 0.3757], ["C", 0.1667, 0.1667, 0.3757], ["C", 0.3333, 0.5, 0.3757], ["C", 0.5, 0.8333, 0.3757], ["C", 0.5, 0.3333, 0.3757], ["C", 0.6667, 0.6667, 0.3757], ["C", 0.8333, 0.0, 0.3757], ["C", 0.6667, 0.1667, 0.3757], ["C", 0.8333, 0.5, 0.3757], ["C", 0.0, 0.8333, 0.3757], ["C", 0.0, 0.3333, 0.3757], ["H", 0.1667, 0.6667, 0.3516], ["H", 0.3333, 0.0, 0.3516], ["H", 0.1667, 0.1667, 0.3516], ["H", 0.3333, 0.5, 0.3516], ["H", 0.5, 0.8333, 0.3516], ["H", 0.5, 0.3333, 0.3516], ["H", 0.6667, 0.6667, 0.3516], ["H", 0.8333, 0.0, 0.3516], ["H", 0.6667, 0.1667, 0.3516], ["H", 0.8333, 0.5, 0.3516], ["H", 0.0, 0.8333, 0.3516], ["H", 0.0, 0.3333, 0.3516], ["Si", 0.9962, 0.4956, 0.9984], ["Si", 0.1665, 0.8303, 0.9992], ["Si", 0.0045, 0.0006, 0.9993], ["Si", 0.1677, 0.3355, 0.9982], ["Si", 0.3318, 0.6613, 0.0025], ["Si", 0.3315, 0.1637, 0.0019], ["Si", 0.4986, 0.4994, 0.9991], ["Si", 0.6662, 0.833, 0.9999], ["Si", 0.4985, 0.9974, 0.0021], ["Si", 0.6592, 0.3298, 0.9996], ["Si", 0.8315, 0.6684, 0.9974], ["Si", 0.8298, 0.1636, 0.9998], ["C", 0.1634, 0.6624, 0.0136], ["C", 0.3311, 0.9964, 0.0153], ["C", 0.1662, 0.1682, 0.0136], ["C", 0.3319, 0.4972, 0.0149], ["C", 0.499, 0.8304, 0.0149], ["C", 0.4973, 0.332, 0.0146], ["C", 0.6664, 0.667, 0.0135], ["C", 0.8354, 0.9997, 0.0133], ["C", 0.6658, 0.1663, 0.0144], ["C", 0.83, 0.4982, 0.0122], ["C", 0.0004, 0.8322, 0.0133], ["C", 0.9978, 0.3304, 0.0126], ["Si", 0.1654, 0.6658, 0.0564], ["Si", 0.3326, 0.999, 0.0571], ["Si", 0.1665, 0.1674, 0.0563], ["Si", 0.3332, 0.4992, 0.0568], ["Si", 0.5001, 0.8326, 0.057], ["Si", 0.4998, 0.3335, 0.0567], ["Si", 0.6669, 0.6668, 0.056], ["Si", 0.8342, 0.0, 0.0562], ["Si", 0.6668, 0.1672, 0.0567], ["Si", 0.8326, 0.4998, 0.0556], ["Si", 0.0, 0.833, 0.056], ["Si", 0.9997, 0.3329, 0.0559], ["C", 0.1667, 0.5, 0.0707], ["C", 0.3333, 0.8333, 0.0707], ["C", 0.1667, 1.0, 0.0707], ["C", 0.3333, 0.3333, 0.0707], ["C", 0.5, 0.6667, 0.0707], ["C", 0.5, 0.1667, 0.0707], ["C", 0.6667, 0.5, 0.0707], ["C", 0.8333, 0.8333, 0.0707], ["C", 0.6667, 1.0, 0.0707], ["C", 0.8333, 0.3333, 0.0707], ["C", 0.0, 0.6667, 0.0707], ["C", 0.0, 0.1667, 0.0707], ["Si", 0.1667, 0.5, 0.1133], ["Si", 0.3333, 0.8333, 0.1133], ["Si", 0.1667, 1.0, 0.1133], ["Si", 0.3333, 0.3333, 0.1133], ["Si", 0.5, 0.6667, 0.1133], ["Si", 0.5, 0.1667, 0.1133], ["Si", 0.6667, 0.5, 0.1133], ["Si", 0.8333, 0.8333, 0.1133], ["Si", 0.6667, 1.0, 0.1133], ["Si", 0.8333, 0.3333, 0.1133], ["Si", 0.0, 0.6667, 0.1133], ["Si", 0.0, 0.1667, 0.1133], ["C", 0.1667, 0.6667, 0.1274], ["C", 0.3333, 0.0, 0.1274], ["C", 0.1667, 0.1667, 0.1274], ["C", 0.3333, 0.5, 0.1274], ["C", 0.5, 0.8333, 0.1274], ["C", 0.5, 0.3333, 0.1274], ["C", 0.6667, 0.6667, 0.1274], ["C", 0.8333, 0.0, 0.1274], ["C", 0.6667, 0.1667, 0.1274], ["C", 0.8333, 0.5, 0.1274], ["C", 0.0, 0.8333, 0.1274], ["C", 0.0, 0.3333, 0.1274], ["Si", 0.1667, 0.6667, 0.1699], ["Si", 0.3333, 0.0, 0.1699], ["Si", 0.1667, 0.1667, 0.1699], ["Si", 0.3333, 0.5, 0.1699], ["Si", 0.5, 0.8333, 0.1699], ["Si", 0.5, 0.3333, 0.1699], ["Si", 0.6667, 0.6667, 0.1699], ["Si", 0.8333, 0.0, 0.1699], ["Si", 0.6667, 0.1667, 0.1699], ["Si", 0.8333, 0.5, 0.1699], ["Si", 0.0, 0.8333, 0.1699], ["Si", 0.0, 0.3333, 0.1699], ["C", 1.0, 0.5, 0.1839], ["C", 0.1667, 0.8333, 0.1839], ["C", 0.0, 0.0, 0.1839], ["C", 0.1667, 0.3333, 0.1839], ["C", 0.3333, 0.6667, 0.1839], ["C", 0.3333, 0.1667, 0.1839], ["C", 0.5, 0.5, 0.1839], ["C", 0.6667, 0.8333, 0.1839], ["C", 0.5, 1.0, 0.1839], ["C", 0.6667, 0.3333, 0.1839], ["C", 0.8333, 0.6667, 0.1839], ["C", 0.8333, 0.1667, 0.1839], ["Si", 1.0, 0.5, 0.2265], ["Si", 0.1667, 0.8333, 0.2265], ["Si", 0.0, 0.0, 0.2265], ["Si", 0.1667, 0.3333, 0.2265], ["Si", 0.3333, 0.6667, 0.2265], ["Si", 0.3333, 0.1667, 0.2265], ["Si", 0.5, 0.5, 0.2265], ["Si", 0.6667, 0.8333, 0.2265], ["Si", 0.5, 1.0, 0.2265], ["Si", 0.6667, 0.3333, 0.2265], ["Si", 0.8333, 0.6667, 0.2265], ["Si", 0.8333, 0.1667, 0.2265], ["C", 0.1667, 0.6667, 0.2407], ["C", 0.3333, 0.0, 0.2407], ["C", 0.1667, 0.1667, 0.2407], ["C", 0.3333, 0.5, 0.2407], ["C", 0.5, 0.8333, 0.2407], ["C", 0.5, 0.3333, 0.2407], ["C", 0.6667, 0.6667, 0.2407], ["C", 0.8333, 0.0, 0.2407], ["C", 0.6667, 0.1667, 0.2407], ["C", 0.8333, 0.5, 0.2407], ["C", 0.0, 0.8333, 0.2407], ["C", 0.0, 0.3333, 0.2407], ["H", 0.1667, 0.6667, 0.2648], ["H", 0.3333, 0.0, 0.2648], ["H", 0.1667, 0.1667, 0.2648], ["H", 0.3333, 0.5, 0.2648], ["H", 0.5, 0.8333, 0.2648], ["H", 0.5, 0.3333, 0.2648], ["H", 0.6667, 0.6667, 0.2648], ["H", 0.8333, 0.0, 0.2648], ["H", 0.6667, 0.1667, 0.2648], ["H", 0.8333, 0.5, 0.2648], ["H", 0.0, 0.8333, 0.2648], ["H", 0.0, 0.3333, 0.2648], ["O", 0.6676, 0.9037, 0.8028], ["N", 0.3627, 0.6677, 0.6569], ["Sc", 0.1714, 0.4849, 0.8061], ["O", 0.7751, 0.4372, 0.855], ["N", 0.8271, 0.6566, 0.6605], ["Sc", 0.7391, 0.8623, 0.7623], ["Al", 0.521, 0.797, 0.8287], ["O", 0.721, 0.7004, 0.9034], ["N", 0.5639, 0.4506, 0.713], ["O", 0.8723, 0.5711, 0.766], ["Sc", 0.8439, 0.8613, 0.933], ["N", 0.0444, 0.6259, 0.7085], ["O", 0.5464, 0.4266, 0.8912], ["O", 0.7368, 0.9584, 0.9111], ["Al", 0.8344, 0.1598, 0.7255], ["Sc", 0.769, 0.0843, 0.8598], ["Al", 0.9627, 0.1177, 0.7924], ["Al", 0.5416, 0.6102, 0.7269], ["O", 0.8113, 0.1541, 0.9621], ["O", 0.3222, 0.1547, 0.6532], ["N", 0.152, 0.3434, 0.655], ["O", 0.6742, 0.8564, 0.963], ["N", 0.9591, 0.9546, 0.7728], ["O", 0.3282, 0.1412, 0.965], ["O", 0.4189, 0.1352, 0.7131], ["N", 0.5477, 0.6472, 0.8492], ["Al", 0.341, 0.8181, 0.949], ["N", 0.4798, 0.1968, 0.8529], ["Sc", 0.6486, 0.5202, 0.9336], ["N", 0.3717, 0.6734, 0.8022], ["Sc", 0.7135, 0.6056, 0.8612], ["N", 0.5601, 0.9079, 0.8622], ["Sc", 0.8387, 0.8671, 0.6833], ["O", 0.6215, 0.2654, 0.7848], ["Al", 0.4841, 0.0208, 0.7247], ["O", 0.9847, 0.0384, 0.6525], ["Sc", 0.0714, 0.0595, 0.7292], ["O", 0.6313, 0.3122, 0.9623], ["O", 0.2467, 0.108, 0.7546], ["Sc", 0.1636, 0.4011, 0.7393], ["O", 0.7195, 0.1911, 0.83], ["Al", 0.0454, 0.6356, 0.7494], ["O", 0.9249, 0.7451, 0.8487], ["Sc", 0.4332, 0.9666, 0.8837], ["Al", 0.3382, 0.5045, 0.9453], ["Al", 0.4884, 0.1474, 0.9452], ["N", 0.2412, 0.9487, 0.8632], ["Sc", 0.368, 0.451, 0.868], ["N", 0.0517, 0.9061, 0.6999], ["O", 0.6675, 0.3322, 0.6553], ["Sc", 0.5024, 0.5568, 0.8042], ["O", 0.4182, 0.8277, 0.9144], ["O", 0.4245, 0.9555, 0.8118], ["Sc", 0.6407, 0.3088, 0.886], ["Sc", 0.6305, 0.0775, 0.7908], ["O", 0.3438, 0.3803, 0.8218], ["O", 0.0648, 0.6606, 0.892], ["O", 0.3311, 0.6589, 0.9645], ["Al", 0.6703, 0.172, 0.6706], ["O", 0.6834, 0.8536, 0.6522], ["O", 0.8069, 0.4546, 0.9156], ["O", 0.524, 0.0186, 0.6525], ["Sc", 0.9901, 0.4806, 0.866], ["Al", 0.6504, 0.3189, 0.8246], ["Sc", 0.6607, 0.4548, 0.7644], ["Al", 0.9958, 0.2044, 0.6752], ["Sc", 0.9865, 0.6504, 0.9351], ["O", 0.2329, 0.0853, 0.8091], ["N", 0.4923, 0.5011, 0.9613], ["N", 0.1455, 0.7922, 0.7787], ["O", 0.8333, 0.1876, 0.6528], ["O", 0.4295, 0.3656, 0.7667], ["N", 0.9234, 0.2709, 0.887], ["Sc", 0.5373, 0.8373, 0.6839], ["Al", 0.1371, 0.9597, 0.7791], ["O", 0.1551, 0.8105, 0.6541], ["N", 0.1776, 0.829, 0.9594], ["O", 0.1211, 0.5315, 0.763], ["N", 0.3521, 0.5683, 0.7163], ["O", 0.2082, 0.2271, 0.8783], ["Sc", 0.9472, 0.6566, 0.8078], ["Al", 0.345, 0.0415, 0.8297], ["O", 0.955, 0.1304, 0.8342], ["O", 0.025, 0.0025, 0.9619], ["O", 0.8179, 0.1113, 0.7645], ["N", 0.6634, 0.1055, 0.7077], ["Al", 0.3068, 0.1365, 0.878], ["N", 0.8318, 0.6776, 0.9587], ["Sc", 0.339, 0.4372, 0.6797], ["O", 0.5174, 0.4886, 0.6523], ["Al", 0.6578, 0.0013, 0.9421], ["O", 0.3489, 0.0912, 0.9148], ["O", 0.6717, 0.5038, 0.8123], ["O", 0.3669, 0.8719, 0.7012], ["Al", 0.2781, 0.254, 0.7905], ["O", 0.622, 0.1448, 0.9157], ["Al", 0.0653, 0.8156, 0.8763], ["Sc", 0.2671, 0.9964, 0.683], ["Sc", 0.5557, 0.7599, 0.8934], ["O", 0.6217, 0.6414, 0.7646], ["O", 0.9912, 0.3129, 0.7102], ["Al", 0.1749, 0.993, 0.9419], ["O", 0.0388, 0.8871, 0.912], ["N", 0.6681, 0.7979, 0.714], ["O", 0.1803, 0.3579, 0.9617], ["O", 0.2356, 0.2658, 0.7119], ["Al", 0.655, 0.4861, 0.6759], ["Al", 0.0648, 0.2522, 0.8643], ["Al", 0.0033, 0.7283, 0.6832], ["O", 0.374, 0.5522, 0.9071], ["Al", 0.3896, 0.2693, 0.7304], ["O", 0.9904, 0.4903, 0.9609], ["Al", 0.3325, 0.8119, 0.7845], ["Sc", 0.8656, 0.3114, 0.9295], ["N", 0.4958, 0.991, 0.9633], ["Sc", 0.2359, 0.6553, 0.6941], ["O", 0.4744, 0.9361, 0.7585], ["O", 0.1653, 0.4373, 0.8537], ["O", 0.9083, 0.0635, 0.7047], ["O", 0.0252, 0.5405, 0.8228], ["N", 0.1257, 0.2823, 0.7797]]}, "definitions": "The barrier for holes is the channel's valence edge less the insulator's, and that for electrons is the insulator's conduction edge less the channel's. By our own rule, the glass's valence edge passes over one filled level for every 20 anions, which in oxides usually puts it 0.2 to 0.7 eV under the highest, and with nitrogen can put it further. Its conduction edge passes over up to as many empty levels that are spread over fewer than ten atoms.", "run_times": ["r²SCAN and HSE06 on the channel's crystal (8 atoms): 8 s on 16 vCPUs (Intel Xeon).", "melt, quench and vibrations of the glass with PET-MAD, 6 runs (120 atoms): 1,239 to 2,184 s each on 4 vCPUs (AMD EPYC, Intel Xeon).", "r²SCAN relaxation of the glass in the DFT code, 6 runs (120 atoms): 134 to 387 s each on 16 vCPUs (AMD EPYC).", "levels of the glass in the DFT code, once with HSE06 and twice with dielectric-dependent PBE0, 6 runs (120 atoms): 192 to 407 s each on 16 vCPUs (AMD EPYC).", "melt and quench of the insulator on the channel with PET-MAD, 10 runs (289 atoms): 749 to 1,303 s each on 16 vCPUs (AMD EPYC, Intel Xeon).", "r²SCAN relaxation of the stack in the DFT code, 10 runs (385 atoms): 165 to 836 s each on 16 vCPUs (AMD EPYC, Intel Xeon)."]}